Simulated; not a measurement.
{"formula": "Cd4TeSe3", "space_group": "P-43m", "property": "vacancy", "of": {"defect": "Te vacancy", "charge": 0}, "method": {"name": "r²SCAN+rVV10 supercell, relaxed in a fixed cell", "program": "dft", "known_error": "In 25 pure metals the vacancy's energy was 0.3 eV from the measured one on average and up to 1.1 eV off, and five vacancies other than O's in compounds with a gap were 0.2 to 1.1 eV too low; no alloy or metallic compound was checked, and of magnetic compounds only two oxides, whose O vacancies were 0.3 and 0.9 eV too high."}, "notes": ["It is in a supercell of 64 atoms that repeats every 12.4 Å.", "In the compound the chemical potential of Te is at most its element's, and wherever it is lower, the vacancy costs less by as much.", "Only the neutral defect was calculated, though in a crystal with a gap a charged one may cost less.", "The values leave out spin–orbit coupling.", "The remaining notes are on the crystal's structure and ground state.", "Without spin–orbit coupling, a narrow gap in r²SCAN+rVV10 of a compound of Sb, Te, Hg or Tl can be too wide as well as too narrow.", "With spin–orbit coupling a gap in r²SCAN+rVV10 is usually too narrow, so it needn't be nearer the real one than the gap without."], "caution": "Some of these results are doubtful; see the notes after them.", "structure": {"cell": {"a": 6.206}, "sites": [["Cd", "4e", 0.2589, 0.2589, 0.2589], ["Te", "1a", 0, 0, 0], ["Se", "3c", 0, 0.5, 0.5]], "relaxed_in": "r²SCAN+rVV10", "starting_structure": "an ordered model of a disordered alloy, made by putting other elements into a structure from the Materials Project or the Crystallography Open Database and relaxing it with the learned potential PET-OMat"}, "values": {"formation_energy_with_its_atom_put_in_its_element_eV": 2.65, "the_same_with_no_atom_moved_eV": 3.07, "element_as": "trigonal Te (space group P3_121)", "change_of_net_moment_muB": 0.0}, "ground_state": {"method": "r²SCAN+rVV10", "program": "dft", "energy_above_hull_meV_per_atom": 11, "magnetic_order": "none"}, "notes_on_the_results": {"notes": ["In the unrelaxed cell, electrons or holes crowd the bands, for which our own rough estimate has taken 0.65 eV off. Without such corrections, relaxing gains 1.08 eV.", "Relaxing moves the nearest atoms: 4 Cd by between 0.78 Å inwards and 0.36 Å outwards. The distances that shorten by 0.4 Å or more, to under 3.6 Å, are 3 Cd–Cd from 4.54 to 3.16 Å.", "The crystal's gap in r²SCAN+rVV10 is 0.93 eV, and the vacancy leaves no level deep in it, and no free electrons or holes. Its filled levels lie in the valence band or near it, so any electrons that it frees lie that low, which doesn't rule out a deep donor.", "A learned potential (PET-OMat) gave DFT its first guess. It also pushed the atoms around this vacancy to look for other minima, and found two low ones. One of those led DFT to the form that counts. Such a search can miss a still lower one. Also relaxed: the same site from its first guess, 0.10 eV higher (its largest move is Cd's 0.64 Å and its shortest new contact is Cd–Cd at 3.49 Å)."]}, "run_times": {"this_property": ["The learned potential PET-OMat, relaxations of a supercell with a vacancy (63 atoms, 1 defect position): 30 s on 16 vCPUs (Intel Xeon).", "r²SCAN+rVV10 relaxation in a fixed cell, 5 runs (2×2×2 k-mesh): from 53 s (64 atoms, 5 steps) to 2.3 min (63 atoms, 9 steps) on 16 vCPUs (AMD EPYC), summing to 6.8 min.", "r²SCAN+rVV10 single point, 11 runs (63 atoms): from 35 s (2×2×2 k-mesh) to 2.0 min (2×2×2 k-mesh, spin-polarised) on 16 vCPUs (AMD EPYC), summing to 13 min.", "r²SCAN+rVV10 single point, 2 runs (8 atoms): 5 s (4×4×4 k-mesh) and 23 s (6×6×6 k-mesh) on 4 vCPUs (AMD EPYC).", "Together these used 5.4 vCPU-hours.", "Its runs, timed or not, include those on the perfect crystal, but not any shared ones behind its element's energy."]}}